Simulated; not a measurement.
{"formula": "SrAuNpTe3", "space_group": "Cmcm", "property": "magnetic ground state among collinear orders", "method": {"name": "r²SCAN+rVV10", "program": "dft", "known_error": "On compounds of Ce, Yb and the actinides in our tests, it told rightly whether a magnet has a net moment or is an antiferromagnet in 29 of 41, and gave moments to 30 of 43 that have no magnetic order."}, "notes": ["The moments are spins alone, and a site's is that within a sphere whose radius is about 0.4 of its atom's shortest bond.", "A partly filled 5f shell has several states in r²SCAN, and a calculation can end in one that is up to 0.1 eV per atom above the lowest, with another gap and another ranking of the magnetic orders.", "The moments on neptunium are the spins alone, without the orbital moment, which opposes the spin and is usually as large or larger. The real moments on neptunium, and their order, may be quite different, or they may vanish.", "Spin–orbit coupling, which is left out, splits the 5f bands of neptunium, and may change the band gap markedly.", "With moments on an open 5f shell, the gap in r²SCAN+rVV10 was typically one to two thirds of HSE06's in our tests, both without spin–orbit coupling, which may narrow them."], "caution": "Some of these results are doubtful; see the notes after them.", "structure": {"cell": {"a": 4.393, "b": 14.81, "c": 11.468}, "sites": [["Sr", "4c", 0, 0.2393, 0.25], ["Au", "4c", 0, 0.531, 0.25], ["Np", "4a", 0, 0, 0], ["Te", "4c", 0, 0.9109, 0.25], ["Te", "8f", 0, 0.3535, 0.561]], "relaxed_in": "r²SCAN+rVV10", "starting_structure": "a calculated one from the Alexandria database"}, "values": {"magnetic_order": "antiferromagnetic", "kind_of_order_is_decided_in_this_method": false, "net_moment_μB_per_formula_unit": 0.0, "site_moments_μB": {"Np": [3.86, -3.86]}, "list_of_orders": [{"order": "spins opposed in none of the Np–Np pairs at 4.39 Å, half at 5.73 Å and all at 7.72 Å", "energy_meV_per_magnetic_atom": -0.8}, {"order": "spins opposed in none of the Np–Np pairs at 4.39 Å, half at 5.73 Å and none at 7.72 Å", "energy_meV_per_magnetic_atom": -0.5}, {"order": "the ground state's order (spins opposed in none of the Np–Np pairs at 4.39 Å, all at 5.73 Å and all at 7.72 Å)", "energy_meV_per_magnetic_atom": -0.3}, {"order": "parallel spins", "energy_meV_per_magnetic_atom": 0}, {"order": "spins opposed in all of the Np–Np pairs at 4.39 Å, all at 5.73 Å and half at 7.72 Å", "energy_meV_per_magnetic_atom": 6.2}]}, "ground_state": {"method": "r²SCAN+rVV10", "program": "dft", "energy_above_hull_meV_per_atom": 33}, "notes_on_the_results": {"notes": ["By their coarse meshes of k-points, the list's energies can be several meV off.", "The magnetic order is undecided, since the lowest states are too close to rank with confidence. One of them has a net moment of 4.0 μB per formula unit, and the values are for another. Spins are parallel out to 4.39 Å, and opposed in all of the Np–Np pairs at 5.73 Å and in all at 7.22 Å. The spins form alternating (011) layers, 4.5 Å apart.", "This is the lowest state found from nine collinear starts. The list's distances and energies, per Np, are from rougher runs with fewer k-points, on the structure relaxed from parallel spins. With the full k-points, and relaxed only where that promised a gain, this state lies 1.0 meV per Np below parallel spins. Relaxing this order promised next to no gain, so its structure is the one to which the parallel start relaxed. The order that is lowest in the list ends 0.2 meV per Np above this one. The gap depends on the order: in r²SCAN+rVV10 and on the same k-points, another state, with a net moment of 4.0 μB per formula unit, has a gap that is 0.32 eV narrower. The list leaves out further states, from +6.7 up.", "Its bands and formation energy have no values with spin–orbit coupling, since the further runs for that didn't find the crystal's gap again, even without the coupling.", "The sizes of their spin moments in μB with the coupling, and in brackets without it, are: Np 3.71 (3.84)."]}}